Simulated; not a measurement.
{"formula": "Y2V2O7", "space_group": "Fd-3m", "property": "shifts of the vibrations at Γ with pressure", "method": {"name": "harmonic modes at Γ, from force constants by displacements in r²SCAN+U, in cells with 2% less and more volume, with the shape and atoms relaxed, in the same magnetic order", "program": "The DFT code, with our own scripts for the modes and their slopes", "known_error": "We haven't tested a magnet's slopes against measurement, but in 14 insulators without moments, half of 62 measured slopes, all under 10 cm⁻¹ per GPa, were met within 0.4."}, "notes": ["A Grüneisen parameter is −d ln ν/d ln V, and a slope is that times the frequency over the bulk modulus, both at zero pressure and 0 K.", "In our tests, two codes' Grüneisen parameters differed by up to 0.15 for lines above 170 cm⁻¹, and mostly by up to 0.4 for those from 90 to 150, and none under 90 was compared. For a line near 90 cm⁻¹ that pressure softens fast, they were −5.9 and −4.4.", "Polar modes are taken at their transverse frequencies.", "The remaining notes are on the crystal's structure and ground state.", "r²SCAN+U can choose the wrong magnetic order, or give one to a crystal that really has none.", "A U can give moments to a compound with one d electron that really has none, as it does the metal SrVO₃, and VO₂, whose ions really pair."], "caution": "Some of these results are doubtful; see the notes after them.", "structure": {"origin_choice": 2, "cell": {"a": 10.002}, "sites": [["Y", "16c", 0, 0, 0], ["V", "16d", 0.5, 0.5, 0.5], ["O", "8a", 0.125, 0.125, 0.125], ["O", "48f", 0.4201, 0.125, 0.125]], "relaxed_in": "r²SCAN+U (U = 1 eV on V)", "starting_structure": "a calculated one from the Materials Project"}, "values": {"highest_mode_slope_cm-1_per_GPa": 5.0, "highest_mode_gruneisen_parameter": 1.41, "least_gruneisen_parameter_of_modes_from_50_cm-1": 0.13, "modes": [{"frequency_cm-1": 63, "symmetry": "T2u", "allowed_in": "neither Raman nor infrared", "gruneisen_parameter": 8.6, "slope_cm-1_per_GPa": 2.6, "kinetic_energy_and_motion": "Y 98%"}, {"frequency_cm-1": 72, "symmetry": "T1u", "allowed_in": "infrared", "gruneisen_parameter": 23.3, "slope_cm-1_per_GPa": 7.9, "kinetic_energy_and_motion": "V 71%, Y 17%; stretches V–O"}, {"frequency_cm-1": 111, "symmetry": "T2u", "allowed_in": "neither Raman nor infrared", "gruneisen_parameter": 8.3, "slope_cm-1_per_GPa": 4.3, "kinetic_energy_and_motion": "V 98%"}, {"frequency_cm-1": 111, "symmetry": "Eu", "allowed_in": "neither Raman nor infrared", "gruneisen_parameter": 2.5, "slope_cm-1_per_GPa": 1.3, "kinetic_energy_and_motion": "Y 86%"}, {"frequency_cm-1": 143, "symmetry": "T1g", "allowed_in": "neither Raman nor infrared", "gruneisen_parameter": 22.8, "slope_cm-1_per_GPa": 15.4, "kinetic_energy_and_motion": "O 100%; stretches V–O"}, {"frequency_cm-1": 154, "symmetry": "T1u", "allowed_in": "infrared", "gruneisen_parameter": 5.8, "slope_cm-1_per_GPa": 4.3, "kinetic_energy_and_motion": "O 52%, Y 48%"}, {"frequency_cm-1": 190, "symmetry": "T1u", "allowed_in": "infrared", "gruneisen_parameter": 1.07, "slope_cm-1_per_GPa": 1.0, "kinetic_energy_and_motion": "Y 65%, O 30%"}, {"frequency_cm-1": 239, "symmetry": "Eu", "allowed_in": "neither Raman nor infrared", "gruneisen_parameter": 1.47, "slope_cm-1_per_GPa": 1.7, "kinetic_energy_and_motion": "O 65%, V 25%"}, {"frequency_cm-1": 289, "symmetry": "T2u", "allowed_in": "neither Raman nor infrared", "gruneisen_parameter": 1.83, "slope_cm-1_per_GPa": 2.5, "kinetic_energy_and_motion": "O 100%"}, {"frequency_cm-1": 305, "symmetry": "A2u", "allowed_in": "neither Raman nor infrared", "gruneisen_parameter": 2.88, "slope_cm-1_per_GPa": 4.2, "kinetic_energy_and_motion": "O 40%, Y 30%, V 29%"}, {"frequency_cm-1": 310, "symmetry": "T2g", "allowed_in": "Raman", "gruneisen_parameter": 1.76, "slope_cm-1_per_GPa": 2.6, "kinetic_energy_and_motion": "O 100%"}, {"frequency_cm-1": 319, "symmetry": "Eg", "allowed_in": "Raman", "gruneisen_parameter": 1.93, "slope_cm-1_per_GPa": 2.9, "kinetic_energy_and_motion": "O 100%"}, {"frequency_cm-1": 319, "symmetry": "T1u", "allowed_in": "infrared", "gruneisen_parameter": 0.52, "slope_cm-1_per_GPa": 0.8, "kinetic_energy_and_motion": "O 80%, V 15%"}, {"frequency_cm-1": 349, "symmetry": "T1g", "allowed_in": "neither Raman nor infrared", "gruneisen_parameter": 3.09, "slope_cm-1_per_GPa": 5.1, "kinetic_energy_and_motion": "O 100%"}, {"frequency_cm-1": 356, "symmetry": "T1u", "allowed_in": "infrared", "gruneisen_parameter": 2.71, "slope_cm-1_per_GPa": 4.6, "kinetic_energy_and_motion": "V 54%, O 42%; stretches V–O"}, {"frequency_cm-1": 392, "symmetry": "A2u", "allowed_in": "neither Raman nor infrared", "gruneisen_parameter": 1.15, "slope_cm-1_per_GPa": 2.1, "kinetic_energy_and_motion": "Y 58%, V 40%"}, {"frequency_cm-1": 446, "symmetry": "T2g", "allowed_in": "Raman", "gruneisen_parameter": 1.3, "slope_cm-1_per_GPa": 2.8, "kinetic_energy_and_motion": "O 100%"}, {"frequency_cm-1": 448, "symmetry": "A2u", "allowed_in": "neither Raman nor infrared", "gruneisen_parameter": 0.13, "slope_cm-1_per_GPa": 0.3, "kinetic_energy_and_motion": "O 58%, V 31%"}, {"frequency_cm-1": 466, "symmetry": "T1u", "allowed_in": "infrared", "gruneisen_parameter": 1.81, "slope_cm-1_per_GPa": 4.0, "kinetic_energy_and_motion": "O 83%"}, {"frequency_cm-1": 489, "symmetry": "Eu", "allowed_in": "neither Raman nor infrared", "gruneisen_parameter": 1.28, "slope_cm-1_per_GPa": 3.0, "kinetic_energy_and_motion": "V 63%, O 33%; stretches V–O"}, {"frequency_cm-1": 522, "symmetry": "A1g", "allowed_in": "Raman", "gruneisen_parameter": 1.05, "slope_cm-1_per_GPa": 2.6, "kinetic_energy_and_motion": "O 100%"}, {"frequency_cm-1": 545, "symmetry": "T1u", "allowed_in": "infrared", "gruneisen_parameter": 1.19, "slope_cm-1_per_GPa": 3.1, "kinetic_energy_and_motion": "O 73%, V 24%; stretches V–O"}, {"frequency_cm-1": 587, "symmetry": "T2u", "allowed_in": "neither Raman nor infrared", "gruneisen_parameter": 1.79, "slope_cm-1_per_GPa": 5.0, "kinetic_energy_and_motion": "O 100%; stretches V–O"}, {"frequency_cm-1": 588, "symmetry": "T2g", "allowed_in": "Raman", "gruneisen_parameter": 1.21, "slope_cm-1_per_GPa": 3.4, "kinetic_energy_and_motion": "O 100%"}, {"frequency_cm-1": 744, "symmetry": "T2g", "allowed_in": "Raman", "gruneisen_parameter": 1.41, "slope_cm-1_per_GPa": 5.0, "kinetic_energy_and_motion": "O 100%; stretches V–O"}], "bulk_modulus_GPa": 211}, "ground_state": {"method": "r²SCAN+U", "program": "dft", "energy_above_hull_meV_per_atom": 40, "magnetic_order": "ferromagnetic"}, "notes_on_the_results": {"notes": ["Its harmonic spectrum, by frozen waves, has a mode of 190i cm⁻¹ at X, so the crystal may distort at 0 K, and all of this is for the undistorted structure.", "The remaining notes are on the crystal's structure and ground state.", "Learned potentials relaxed some other structures of this formula and put them higher, and DFT didn't calculate them, so one may still be lower."]}, "run_times": {"this_property": ["r²SCAN+U relaxation in a fixed cell, 3 runs (22 atoms, 6×6×6 k-mesh, spin-polarised): from 15 s (1 step) to 18 s (3 steps) on 16 vCPUs (AMD EPYC), summing to 49 s.", "r²SCAN+U finite-difference Γ-point phonons with their ground state, 3 runs (22 atoms, 6×6×6 k-mesh, spin-polarised): 6.0 to 7.6 min each on 16 vCPUs (AMD EPYC), summing to 20 min.", "Together these used 5.6 vCPU-hours."]}}